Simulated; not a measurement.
{"material": "amorphous Ti₀.₇Nd₀.₃O₁.₈₅ on GaN", "family": "amorphous insulators on GaN and silicon carbide", "design": {"channel": "GaN", "host": "Ti", "guest": "Nd", "share": 0.3, "nitrogen": 0}, "what": "one periodic stack of amorphous Ti₀.₇Nd₀.₃O₁.₈₅ and GaN(0001), with two interfaces", "formula": "Ga120Nd12Ti28H18N120O83", "method": "Quenched from the melt with the learned potential PET-MAD, and partly relaxed in r²SCAN (our DFT code) with the channel's inner planes held. The barriers use this stack's line-up, HSE06 edges for the channel, and dielectric-dependent PBE0 edges for the vibrating glass. The channel is two mirrored halves, whose backs are capped with hydrogen and face each other across a gap.", "check_against_measurements": {"summary": "Barriers for holes were compared with 18 photoemission values from three groups, mostly of simple oxides on GaN. A change of insulator within one group's values was 0.63 eV off, against 1.03 eV for predicting no change, but among the metal oxides alone it was hardly better than predicting no change. Barriers for electrons failed the same check (1.6 eV off, no better than no change), and oxynitrides, the interface's own dipole and the other properties are unchecked.", "properties": {"barrier for holes": {"bar": "missed, with an error in a change of 0.63 eV, where 0.5 was allowed and predicting no change gives 1.03", "least_change_taken_as_resolved": "0.65 eV"}}, "failed": {"barrier for electrons": "an error in a change of 1.63 eV, against a bar of 0.50 and 1.60 for predicting no change"}}, "known_limit": "Against 12 measured cases on GaN and SiC, ten of this method's conduction edges were within about 0.8 eV, as often high as low. MgO's was about 3 eV too low, and that of an oxide of Al and Ti 1.5 eV too high. So a change in the barrier for electrons between insulators was no better than predicting none. Where our DFT code holds a lanthanide's 4f shell in the core, it uses pslibrary's PAW files with an added f projector. That projector was set by agreement with VASP, so a repeat in VASP isn't wholly independent.", "caveats": ["The learned potential treated Nd as La. DFT has Nd with its 4f shell in the core, so the edges leave out any 4f levels.", "By our own rule, a cell is partly crystallised if its cations' strongest Bragg peak is over half a perfect crystal's. Glassy ones have 0.15 to 0.4 of it, and some lie between.", "The hybrid's gaps of these glasses can miss those of real films by about 2 eV either way. Silica's is 9.9 eV against a measured 8.9 (Afanas'ev and Stesmans, 2000), and MgO's barriers on GaN are 2.3 eV for holes and 0.1 for electrons, against a measured 1.2 and 2.8 (Supardan and colleagues, 2019)."], "against_photoemission": "This very pair wasn't compared. In the check's TiO₂ on GaN, the insulator's conduction edge over the channel's valence edge is 0.53 eV above one group's measured value, and the barrier for holes is 0.34 eV above one group's measured value. This design may miss by another amount.", "quench_ps": 13.8, "partly_crystallised": false, "strongest_bragg_peak_of_the_cations": 0.21, "barriers_ev": {"electrons": 0.83, "holes": 0.979}, "r2scan_gap_at_one_k_point_ev": 2.291, "largest_force_left_ev_angstrom": 0.097, "structure_from_learned_potential": {"lattice_angstrom": [[9.567, 5.524, 0.0], [-9.567, 5.524, 0.0], [0.0, 0.0, 47.045]], "sites_fractional": [["Ga", 0.0033, 0.5043, 0.5954], ["Ga", 0.1707, 0.8365, 0.5955], ["Ga", 0.0048, 0.0027, 0.5959], ["Ga", 0.1671, 0.3392, 0.5962], ["Ga", 0.3351, 0.6711, 0.5965], ["Ga", 0.3369, 0.1712, 0.5956], ["Ga", 0.5012, 0.5059, 0.5957], ["Ga", 0.6673, 0.8356, 0.5969], ["Ga", 0.5017, 0.0038, 0.595], ["Ga", 0.6667, 0.3383, 0.5963], ["Ga", 0.8336, 0.6684, 0.5951], ["Ga", 0.8335, 0.1678, 0.594], ["N", 0.1705, 0.6713, 0.582], ["N", 0.3358, 0.0043, 0.5818], ["N", 0.1698, 0.1731, 0.583], ["N", 0.3348, 0.5051, 0.5826], ["N", 0.5017, 0.8366, 0.5825], ["N", 0.5008, 0.339, 0.5824], ["N", 0.6682, 0.6716, 0.5822], ["N", 0.8365, 0.9992, 0.5827], ["N", 0.6665, 0.172, 0.5822], ["N", 0.8348, 0.5013, 0.5827], ["N", 0.0022, 0.8338, 0.5828], ["N", 0.9992, 0.335, 0.5822], ["Ga", 0.1677, 0.6675, 0.5409], ["Ga", 0.3336, 0.0004, 0.5408], ["Ga", 0.1673, 0.1679, 0.5414], ["Ga", 0.3337, 0.5009, 0.5413], ["Ga", 0.5001, 0.8333, 0.5412], ["Ga", 0.5001, 0.3341, 0.5411], ["Ga", 0.6666, 0.6675, 0.541], ["Ga", 0.8336, 0.9989, 0.5412], ["Ga", 0.6663, 0.1675, 0.5409], ["Ga", 0.8335, 0.4998, 0.5412], ["Ga", 0.0004, 0.8332, 0.5412], ["Ga", 0.0002, 0.3337, 0.5409], ["N", 0.0, 0.5, 0.5276], ["N", 0.1667, 0.8333, 0.5276], ["N", 0.0, 0.0, 0.5276], ["N", 0.1667, 0.3333, 0.5276], ["N", 0.3333, 0.6667, 0.5276], ["N", 0.3333, 0.1667, 0.5276], ["N", 0.5, 0.5, 0.5276], ["N", 0.6667, 0.8333, 0.5276], ["N", 0.5, 0.0, 0.5276], ["N", 0.6667, 0.3333, 0.5276], ["N", 0.8333, 0.6667, 0.5276], ["N", 0.8333, 0.1667, 0.5276], ["Ga", 0.0, 0.5, 0.486], ["Ga", 0.1667, 0.8333, 0.486], ["Ga", 0.0, 0.0, 0.486], ["Ga", 0.1667, 0.3333, 0.486], ["Ga", 0.3333, 0.6667, 0.486], ["Ga", 0.3333, 0.1667, 0.486], ["Ga", 0.5, 0.5, 0.486], ["Ga", 0.6667, 0.8333, 0.486], ["Ga", 0.5, 0.0, 0.486], ["Ga", 0.6667, 0.3333, 0.486], ["Ga", 0.8333, 0.6667, 0.486], ["Ga", 0.8333, 0.1667, 0.486], ["N", 0.1667, 0.6667, 0.4724], ["N", 0.3333, 1.0, 0.4724], ["N", 0.1667, 0.1667, 0.4724], ["N", 0.3333, 0.5, 0.4724], ["N", 0.5, 0.8333, 0.4724], ["N", 0.5, 0.3333, 0.4724], ["N", 0.6667, 0.6667, 0.4724], ["N", 0.8333, 1.0, 0.4724], ["N", 0.6667, 0.1667, 0.4724], ["N", 0.8333, 0.5, 0.4724], ["N", 0.0, 0.8333, 0.4724], ["N", 1.0, 0.3333, 0.4724], ["Ga", 0.1667, 0.6667, 0.4308], ["Ga", 0.3333, 1.0, 0.4308], ["Ga", 0.1667, 0.1667, 0.4308], ["Ga", 0.3333, 0.5, 0.4308], ["Ga", 0.5, 0.8333, 0.4308], ["Ga", 0.5, 0.3333, 0.4308], ["Ga", 0.6667, 0.6667, 0.4308], ["Ga", 0.8333, 1.0, 0.4308], ["Ga", 0.6667, 0.1667, 0.4308], ["Ga", 0.8333, 0.5, 0.4308], ["Ga", 0.0, 0.8333, 0.4308], ["Ga", 1.0, 0.3333, 0.4308], ["N", 0.0, 0.5, 0.4172], ["N", 0.1667, 0.8333, 0.4172], ["N", 0.0, 0.0, 0.4172], ["N", 0.1667, 0.3333, 0.4172], ["N", 0.3333, 0.6667, 0.4172], ["N", 0.3333, 0.1667, 0.4172], ["N", 0.5, 0.5, 0.4172], ["N", 0.6667, 0.8333, 0.4172], ["N", 0.5, 0.0, 0.4172], ["N", 0.6667, 0.3333, 0.4172], ["N", 0.8333, 0.6667, 0.4172], ["N", 0.8333, 0.1667, 0.4172], ["Ga", 0.0, 0.5, 0.3756], ["Ga", 0.1667, 0.8333, 0.3756], ["Ga", 0.0, 0.0, 0.3756], ["Ga", 0.1667, 0.3333, 0.3756], ["Ga", 0.3333, 0.6667, 0.3756], ["Ga", 0.3333, 0.1667, 0.3756], ["Ga", 0.5, 0.5, 0.3756], ["Ga", 0.6667, 0.8333, 0.3756], ["Ga", 0.5, 0.0, 0.3756], ["Ga", 0.6667, 0.3333, 0.3756], ["Ga", 0.8333, 0.6667, 0.3756], ["Ga", 0.8333, 0.1667, 0.3756], ["N", 0.1667, 0.6667, 0.362], ["N", 0.3333, 1.0, 0.362], ["N", 0.1667, 0.1667, 0.362], ["N", 0.3333, 0.5, 0.362], ["N", 0.5, 0.8333, 0.362], ["N", 0.5, 0.3333, 0.362], ["N", 0.6667, 0.6667, 0.362], ["N", 0.8333, 1.0, 0.362], ["N", 0.6667, 0.1667, 0.362], ["N", 0.8333, 0.5, 0.362], ["N", 0.0, 0.8333, 0.362], ["N", 1.0, 0.3333, 0.362], ["H", 0.3333, 1.0, 0.3403], ["H", 0.1667, 0.1667, 0.3403], ["H", 0.3333, 0.5, 0.3403], ["H", 0.5, 0.8333, 0.3403], ["H", 0.6667, 0.6667, 0.3403], ["H", 0.6667, 0.1667, 0.3403], ["H", 0.8333, 0.5, 0.3403], ["H", 0.0, 0.8333, 0.3403], ["H", 1.0, 0.3333, 0.3403], ["Ga", 0.9993, 0.4977, 0.9997], ["Ga", 0.1662, 0.8319, 0.0013], ["Ga", 0.009, 0.0004, 0.0022], ["Ga", 0.1639, 0.3307, 0.9989], ["Ga", 0.3332, 0.6716, 0.998], ["Ga", 0.337, 0.1702, 0.9986], ["Ga", 0.4961, 0.5034, 0.9981], ["Ga", 0.6706, 0.8381, 0.006], ["Ga", 0.4986, 0.0019, 0.0027], ["Ga", 0.6709, 0.3273, 0.0007], ["Ga", 0.8307, 0.6625, 0.9977], ["Ga", 0.8292, 0.1559, 0.0014], ["N", 0.1664, 0.6641, 0.0136], ["N", 0.3306, 0.0022, 0.0144], ["N", 0.1725, 0.1712, 0.0145], ["N", 0.3294, 0.5021, 0.0121], ["N", 0.5009, 0.8338, 0.0139], ["N", 0.5056, 0.3383, 0.0119], ["N", 0.6659, 0.6668, 0.0129], ["N", 0.841, 0.9973, 0.0156], ["N", 0.6669, 0.1636, 0.0157], ["N", 0.8331, 0.4989, 0.0131], ["N", 0.9966, 0.8264, 0.0136], ["N", 0.9957, 0.3275, 0.0128], ["Ga", 0.1668, 0.6661, 0.055], ["Ga", 0.3323, 0.0009, 0.0555], ["Ga", 0.1684, 0.1681, 0.0554], ["Ga", 0.3327, 0.5003, 0.0542], ["Ga", 0.4986, 0.8327, 0.056], ["Ga", 0.5005, 0.3338, 0.0543], ["Ga", 0.6669, 0.6649, 0.0552], ["Ga", 0.8354, 0.0008, 0.0567], ["Ga", 0.667, 0.1669, 0.0563], ["Ga", 0.8336, 0.5002, 0.0548], ["Ga", 0.9991, 0.8316, 0.0551], ["Ga", 0.0, 0.3328, 0.0548], ["N", 0.0, 0.5, 0.0688], ["N", 0.1667, 0.8333, 0.0688], ["N", 0.0, 0.0, 0.0688], ["N", 0.1667, 0.3333, 0.0688], ["N", 0.3333, 0.6667, 0.0688], ["N", 0.3333, 0.1667, 0.0688], ["N", 0.5, 0.5, 0.0688], ["N", 0.6667, 0.8333, 0.0688], ["N", 0.5, 0.0, 0.0688], ["N", 0.6667, 0.3333, 0.0688], ["N", 0.8333, 0.6667, 0.0688], ["N", 0.8333, 0.1667, 0.0688], ["Ga", 0.0, 0.5, 0.1104], ["Ga", 0.1667, 0.8333, 0.1104], ["Ga", 0.0, 0.0, 0.1104], ["Ga", 0.1667, 0.3333, 0.1104], ["Ga", 0.3333, 0.6667, 0.1104], ["Ga", 0.3333, 0.1667, 0.1104], ["Ga", 0.5, 0.5, 0.1104], ["Ga", 0.6667, 0.8333, 0.1104], ["Ga", 0.5, 0.0, 0.1104], ["Ga", 0.6667, 0.3333, 0.1104], ["Ga", 0.8333, 0.6667, 0.1104], ["Ga", 0.8333, 0.1667, 0.1104], ["N", 0.1667, 0.6667, 0.124], ["N", 0.3333, 1.0, 0.124], ["N", 0.1667, 0.1667, 0.124], ["N", 0.3333, 0.5, 0.124], ["N", 0.5, 0.8333, 0.124], ["N", 0.5, 0.3333, 0.124], ["N", 0.6667, 0.6667, 0.124], ["N", 0.8333, 1.0, 0.124], ["N", 0.6667, 0.1667, 0.124], ["N", 0.8333, 0.5, 0.124], ["N", 0.0, 0.8333, 0.124], ["N", 1.0, 0.3333, 0.124], ["Ga", 0.1667, 0.6667, 0.1656], ["Ga", 0.3333, 1.0, 0.1656], ["Ga", 0.1667, 0.1667, 0.1656], ["Ga", 0.3333, 0.5, 0.1656], ["Ga", 0.5, 0.8333, 0.1656], ["Ga", 0.5, 0.3333, 0.1656], ["Ga", 0.6667, 0.6667, 0.1656], ["Ga", 0.8333, 1.0, 0.1656], ["Ga", 0.6667, 0.1667, 0.1656], ["Ga", 0.8333, 0.5, 0.1656], ["Ga", 0.0, 0.8333, 0.1656], ["Ga", 1.0, 0.3333, 0.1656], ["N", 0.0, 0.5, 0.1792], ["N", 0.1667, 0.8333, 0.1792], ["N", 0.0, 0.0, 0.1792], ["N", 0.1667, 0.3333, 0.1792], ["N", 0.3333, 0.6667, 0.1792], ["N", 0.3333, 0.1667, 0.1792], ["N", 0.5, 0.5, 0.1792], ["N", 0.6667, 0.8333, 0.1792], ["N", 0.5, 0.0, 0.1792], ["N", 0.6667, 0.3333, 0.1792], ["N", 0.8333, 0.6667, 0.1792], ["N", 0.8333, 0.1667, 0.1792], ["Ga", 0.0, 0.5, 0.2208], ["Ga", 0.1667, 0.8333, 0.2208], ["Ga", 0.0, 0.0, 0.2208], ["Ga", 0.1667, 0.3333, 0.2208], ["Ga", 0.3333, 0.6667, 0.2208], ["Ga", 0.3333, 0.1667, 0.2208], ["Ga", 0.5, 0.5, 0.2208], ["Ga", 0.6667, 0.8333, 0.2208], ["Ga", 0.5, 0.0, 0.2208], ["Ga", 0.6667, 0.3333, 0.2208], ["Ga", 0.8333, 0.6667, 0.2208], ["Ga", 0.8333, 0.1667, 0.2208], ["N", 0.1667, 0.6667, 0.2344], ["N", 0.3333, 1.0, 0.2344], ["N", 0.1667, 0.1667, 0.2344], ["N", 0.3333, 0.5, 0.2344], ["N", 0.5, 0.8333, 0.2344], ["N", 0.5, 0.3333, 0.2344], ["N", 0.6667, 0.6667, 0.2344], ["N", 0.8333, 1.0, 0.2344], ["N", 0.6667, 0.1667, 0.2344], ["N", 0.8333, 0.5, 0.2344], ["N", 0.0, 0.8333, 0.2344], ["N", 1.0, 0.3333, 0.2344], ["H", 0.3333, 1.0, 0.2561], ["H", 0.1667, 0.1667, 0.2561], ["H", 0.3333, 0.5, 0.2561], ["H", 0.5, 0.8333, 0.2561], ["H", 0.6667, 0.6667, 0.2561], ["H", 0.6667, 0.1667, 0.2561], ["H", 0.8333, 0.5, 0.2561], ["H", 0.0, 0.8333, 0.2561], ["H", 1.0, 0.3333, 0.2561], ["O", 0.3608, 0.0116, 0.6766], ["Ti", 0.3924, 0.3243, 0.881], ["O", 0.0471, 0.0121, 0.9642], ["Ti", 0.8344, 0.5167, 0.7208], ["O", 0.3417, 0.2002, 0.9594], ["O", 0.4407, 0.6561, 0.8608], ["O", 0.2745, 0.9739, 0.9177], ["O", 0.6401, 0.8339, 0.6364], ["O", 0.1521, 0.3091, 0.9595], ["O", 0.7868, 0.3301, 0.7249], ["Ti", 0.7766, 0.7521, 0.7535], ["O", 0.0585, 0.0662, 0.9127], ["O", 0.9986, 0.4888, 0.9609], ["O", 0.5285, 0.5162, 0.8969], ["O", 0.8134, 0.6484, 0.9586], ["O", 0.2078, 0.7112, 0.6816], ["Ti", 0.3402, 0.8487, 0.6579], ["O", 0.5152, 0.5317, 0.6349], ["O", 0.0513, 0.0023, 0.6337], ["O", 0.7072, 0.5146, 0.7957], ["O", 0.2664, 0.9042, 0.7305], ["Ti", 0.6621, 0.8488, 0.8127], ["Ti", 0.1523, 0.6628, 0.8865], ["O", 0.6581, 0.6, 0.8441], ["Ti", 0.1771, 0.1725, 0.9438], ["O", 0.4732, 0.8205, 0.8143], ["Ti", 0.2613, 0.9809, 0.88], ["Nd", 0.3319, 0.1326, 0.8202], ["Ti", 0.7049, 0.3357, 0.87], ["Nd", 0.6202, 0.4389, 0.9361], ["O", 0.9095, 0.3901, 0.7942], ["O", 0.5824, 0.0226, 0.7377], ["Ti", 0.5407, 0.4749, 0.8185], ["O", 0.9402, 0.2027, 0.7252], ["Nd", 0.0209, 0.2243, 0.89], ["O", 0.6595, 0.1687, 0.6762], ["Nd", 0.816, 0.1892, 0.7654], ["O", 0.0198, 0.6417, 0.7291], ["O", 0.8039, 0.5265, 0.6844], ["O", 0.3911, 0.9948, 0.8552], ["O", 0.0518, 0.9894, 0.8203], ["O", 0.3873, 0.3731, 0.8441], ["Ti", 0.5021, 0.6589, 0.6611], ["Ti", 0.8481, 0.2421, 0.6966], ["O", 0.7007, 0.8422, 0.7331], ["O", 0.6845, 0.2948, 0.9614], ["O", 0.1129, 0.8074, 0.8693], ["O", 0.4587, 0.5784, 0.8044], ["Nd", 0.4644, 0.157, 0.7457], ["O", 0.638, 0.3444, 0.6355], ["O", 0.2523, 0.1328, 0.8687], ["O", 0.7517, 0.7763, 0.7923], ["O", 0.7296, 0.5788, 0.7387], ["O", 0.631, 0.6442, 0.6802], ["Ti", 0.3397, 0.3401, 0.6905], ["Nd", 0.9835, 0.8266, 0.9289], ["O", 0.2043, 0.5554, 0.7974], ["Ti", 0.0395, 0.5329, 0.8185], ["O", 0.8256, 0.7471, 0.8869], ["O", 0.575, 0.0381, 0.9158], ["O", 0.5912, 0.316, 0.8338], ["Nd", 0.9065, 0.7443, 0.8378], ["Ti", 0.1876, 0.0204, 0.6559], ["O", 0.3497, 0.0168, 0.7816], ["O", 0.2101, 0.8635, 0.6345], ["O", 0.4015, 0.7249, 0.7436], ["Ti", 0.9876, 0.1083, 0.8134], ["O", 0.0684, 0.2149, 0.7822], ["Ti", 0.7333, 0.3773, 0.8064], ["O", 0.505, 0.8349, 0.6822], ["Nd", 0.2602, 0.786, 0.7727], ["Nd", 0.371, 0.5757, 0.9246], ["O", 0.7992, 0.1273, 0.6315], ["Ti", 0.5417, 0.8548, 0.7236], ["Ti", 0.9522, 0.4494, 0.9251], ["O", 0.3495, 0.7182, 0.9593], ["O", 0.1802, 0.8318, 0.9622], ["Ti", 0.3574, 0.6405, 0.8286], ["O", 0.4968, 0.3195, 0.6821], ["O", 0.8651, 0.2501, 0.9232], ["O", 0.1919, 0.1697, 0.6802], ["O", 0.0275, 0.6449, 0.9131], ["O", 0.2689, 0.3225, 0.908], ["O", 0.8034, 0.0505, 0.6842], ["O", 0.4118, 0.321, 0.7882], ["Ti", 0.6758, 0.0064, 0.655], ["O", 0.5071, 0.0025, 0.6352], ["O", 0.7535, 0.0602, 0.9674], ["Ti", 0.1488, 0.4979, 0.6558], ["O", 0.9491, 0.8647, 0.7439], ["O", 0.6408, 0.2375, 0.7801], ["O", 0.788, 0.0303, 0.8029], ["O", 0.0263, 0.225, 0.8417], ["O", 0.7131, 0.8607, 0.8486], ["O", 0.7292, 0.1958, 0.8655], ["Ti", 0.69, 0.1417, 0.9435], ["Ti", 0.6441, 0.6935, 0.8801], ["O", 0.351, 0.1561, 0.6348], ["O", 0.1778, 0.6026, 0.8488], ["O", 0.3284, 0.323, 0.7276], ["O", 0.3382, 0.5056, 0.6797], ["O", 0.493, 0.5261, 0.9594], ["O", 0.3194, 0.7693, 0.9032], ["O", 0.1073, 0.476, 0.9019], ["O", 0.0712, 0.8883, 0.6857], ["O", 0.5259, 0.2795, 0.89], ["O", 0.5948, 0.7827, 0.9052], ["Nd", 0.9704, 0.019, 0.708], ["O", 0.8654, 0.4796, 0.8418], ["Ti", 0.3392, 0.8789, 0.9427], ["Ti", 0.5177, 0.1884, 0.66], ["Ti", 0.1367, 0.7917, 0.7065], ["O", 0.791, 0.4296, 0.9038], ["O", 0.4807, 0.012, 0.9641], ["O", 0.8041, 0.6431, 0.6336], ["Ti", 0.68, 0.5275, 0.6573], ["Nd", 0.2846, 0.4132, 0.7699], ["O", 0.1676, 0.3766, 0.6342], ["Nd", 0.5561, 0.9394, 0.8745], ["O", 0.0417, 0.5315, 0.6332], ["O", 0.0536, 0.6885, 0.8052], ["O", 0.9971, 0.3751, 0.68], ["O", 0.3389, 0.683, 0.6369]]}, "structure_after_r2scan": {"lattice_angstrom": [[9.567, 5.524, 0.0], [-9.567, 5.524, 0.0], [0.0, 0.0, 47.045]], "sites_fractional": [["Ga", 0.0039, 0.5023, 0.5961], ["Ga", 0.1713, 0.835, 0.596], ["Ga", 0.0052, 0.0011, 0.5965], ["Ga", 0.1674, 0.3363, 0.5963], ["Ga", 0.3352, 0.669, 0.5969], ["Ga", 0.3373, 0.1691, 0.5962], ["Ga", 0.5017, 0.5037, 0.5961], ["Ga", 0.6677, 0.8337, 0.5972], ["Ga", 0.5021, 0.002, 0.5955], ["Ga", 0.6671, 0.3364, 0.597], ["Ga", 0.8342, 0.6667, 0.5958], ["Ga", 0.834, 0.1661, 0.5946], ["N", 0.1706, 0.6696, 0.5824], ["N", 0.3364, 0.0026, 0.5821], ["N", 0.1704, 0.1706, 0.5832], ["N", 0.3353, 0.5033, 0.5829], ["N", 0.502, 0.8349, 0.5828], ["N", 0.5014, 0.3371, 0.5828], ["N", 0.6689, 0.6697, 0.5825], ["N", 0.8369, 0.9978, 0.583], ["N", 0.6672, 0.1704, 0.5827], ["N", 0.8354, 0.4997, 0.5831], ["N", 0.0027, 0.8324, 0.5831], ["N", 0.9999, 0.3334, 0.5824], ["Ga", 0.1677, 0.6674, 0.5412], ["Ga", 0.3338, 0.0003, 0.541], ["Ga", 0.1674, 0.1675, 0.5415], ["Ga", 0.3338, 0.5008, 0.5414], ["Ga", 0.5001, 0.8332, 0.5414], ["Ga", 0.5001, 0.3339, 0.5414], ["Ga", 0.6669, 0.6674, 0.5413], ["Ga", 0.8337, 0.9989, 0.5414], ["Ga", 0.6663, 0.1675, 0.5412], ["Ga", 0.8335, 0.4996, 0.5415], ["Ga", 0.0004, 0.8331, 0.5414], ["Ga", 0.0002, 0.3336, 0.5411], ["N", 0.0, 0.5, 0.5276], ["N", 0.1667, 0.8333, 0.5276], ["N", 0.0, 0.0, 0.5276], ["N", 0.1667, 0.3333, 0.5276], ["N", 0.3333, 0.6667, 0.5276], ["N", 0.3333, 0.1667, 0.5276], ["N", 0.5, 0.5, 0.5276], ["N", 0.6667, 0.8333, 0.5276], ["N", 0.5, 0.0, 0.5276], ["N", 0.6667, 0.3333, 0.5276], ["N", 0.8333, 0.6667, 0.5276], ["N", 0.8333, 0.1667, 0.5276], ["Ga", 0.0, 0.5, 0.486], ["Ga", 0.1667, 0.8333, 0.486], ["Ga", 0.0, 0.0, 0.486], ["Ga", 0.1667, 0.3333, 0.486], ["Ga", 0.3333, 0.6667, 0.486], ["Ga", 0.3333, 0.1667, 0.486], ["Ga", 0.5, 0.5, 0.486], ["Ga", 0.6667, 0.8333, 0.486], ["Ga", 0.5, 0.0, 0.486], ["Ga", 0.6667, 0.3333, 0.486], ["Ga", 0.8333, 0.6667, 0.486], ["Ga", 0.8333, 0.1667, 0.486], ["N", 0.1667, 0.6667, 0.4724], ["N", 0.3333, 1.0, 0.4724], ["N", 0.1667, 0.1667, 0.4724], ["N", 0.3333, 0.5, 0.4724], ["N", 0.5, 0.8333, 0.4724], ["N", 0.5, 0.3333, 0.4724], ["N", 0.6667, 0.6667, 0.4724], ["N", 0.8333, 1.0, 0.4724], ["N", 0.6667, 0.1667, 0.4724], ["N", 0.8333, 0.5, 0.4724], ["N", 0.0, 0.8333, 0.4724], ["N", 1.0, 0.3333, 0.4724], ["Ga", 0.1667, 0.6667, 0.4308], ["Ga", 0.3333, 1.0, 0.4308], ["Ga", 0.1667, 0.1667, 0.4308], ["Ga", 0.3333, 0.5, 0.4308], ["Ga", 0.5, 0.8333, 0.4308], ["Ga", 0.5, 0.3333, 0.4308], ["Ga", 0.6667, 0.6667, 0.4308], ["Ga", 0.8333, 1.0, 0.4308], ["Ga", 0.6667, 0.1667, 0.4308], ["Ga", 0.8333, 0.5, 0.4308], ["Ga", 0.0, 0.8333, 0.4308], ["Ga", 1.0, 0.3333, 0.4308], ["N", 0.0, 0.5, 0.4172], ["N", 0.1667, 0.8333, 0.4172], ["N", 0.0, 0.0, 0.4172], ["N", 0.1667, 0.3333, 0.4172], ["N", 0.3333, 0.6667, 0.4172], ["N", 0.3333, 0.1667, 0.4172], ["N", 0.5, 0.5, 0.4172], ["N", 0.6667, 0.8333, 0.4172], ["N", 0.5, 0.0, 0.4172], ["N", 0.6667, 0.3333, 0.4172], ["N", 0.8333, 0.6667, 0.4172], ["N", 0.8333, 0.1667, 0.4172], ["Ga", 0.0, 0.5, 0.3756], ["Ga", 0.1667, 0.8333, 0.3756], ["Ga", 0.0, 0.0, 0.3756], ["Ga", 0.1667, 0.3333, 0.3756], ["Ga", 0.3333, 0.6667, 0.3756], ["Ga", 0.3333, 0.1667, 0.3756], ["Ga", 0.5, 0.5, 0.3756], ["Ga", 0.6667, 0.8333, 0.3756], ["Ga", 0.5, 0.0, 0.3756], ["Ga", 0.6667, 0.3333, 0.3756], ["Ga", 0.8333, 0.6667, 0.3756], ["Ga", 0.8333, 0.1667, 0.3756], ["N", 0.1667, 0.6667, 0.362], ["N", 0.3333, 1.0, 0.362], ["N", 0.1667, 0.1667, 0.362], ["N", 0.3333, 0.5, 0.362], ["N", 0.5, 0.8333, 0.362], ["N", 0.5, 0.3333, 0.362], ["N", 0.6667, 0.6667, 0.362], ["N", 0.8333, 1.0, 0.362], ["N", 0.6667, 0.1667, 0.362], ["N", 0.8333, 0.5, 0.362], ["N", 0.0, 0.8333, 0.362], ["N", 1.0, 0.3333, 0.362], ["H", 0.3333, 1.0, 0.3403], ["H", 0.1667, 0.1667, 0.3403], ["H", 0.3333, 0.5, 0.3403], ["H", 0.5, 0.8333, 0.3403], ["H", 0.6667, 0.6667, 0.3403], ["H", 0.6667, 0.1667, 0.3403], ["H", 0.8333, 0.5, 0.3403], ["H", 0.0, 0.8333, 0.3403], ["H", 1.0, 0.3333, 0.3403], ["Ga", 0.9963, 0.4956, 0.9999], ["Ga", 0.1657, 0.8312, 0.0008], ["Ga", 0.0055, 0.9988, 0.002], ["Ga", 0.1615, 0.3294, 0.999], ["Ga", 0.3314, 0.6701, 0.9976], ["Ga", 0.332, 0.1666, 0.9986], ["Ga", 0.4947, 0.5001, 0.9968], ["Ga", 0.6678, 0.8374, 0.0051], ["Ga", 0.4965, 0.0018, 0.003], ["Ga", 0.6662, 0.3274, 0.9987], ["Ga", 0.8312, 0.664, 0.9987], ["Ga", 0.8252, 0.1563, 0.0011], ["N", 0.1646, 0.6624, 0.0134], ["N", 0.3282, 0.0007, 0.0148], ["N", 0.169, 0.1694, 0.0146], ["N", 0.3292, 0.5013, 0.0117], ["N", 0.4985, 0.8332, 0.0138], ["N", 0.5013, 0.3354, 0.0117], ["N", 0.6634, 0.6661, 0.0126], ["N", 0.8376, 0.9975, 0.0152], ["N", 0.6645, 0.1661, 0.0153], ["N", 0.8297, 0.4967, 0.013], ["N", 0.9974, 0.8272, 0.014], ["N", 0.9935, 0.326, 0.013], ["Ga", 0.1665, 0.6659, 0.0548], ["Ga", 0.3317, 0.0008, 0.0555], ["Ga", 0.168, 0.1679, 0.0553], ["Ga", 0.3328, 0.5002, 0.0539], ["Ga", 0.4984, 0.8327, 0.0557], ["Ga", 0.5002, 0.3335, 0.0538], ["Ga", 0.6662, 0.6649, 0.0549], ["Ga", 0.8351, 0.0007, 0.0563], ["Ga", 0.6667, 0.1678, 0.0559], ["Ga", 0.8326, 0.4993, 0.0545], ["Ga", 0.9996, 0.8319, 0.0552], ["Ga", 0.9997, 0.3325, 0.0547], ["N", 0.0, 0.5, 0.0688], ["N", 0.1667, 0.8333, 0.0688], ["N", 0.0, 0.0, 0.0688], ["N", 0.1667, 0.3333, 0.0688], ["N", 0.3333, 0.6667, 0.0688], ["N", 0.3333, 0.1667, 0.0688], ["N", 0.5, 0.5, 0.0688], ["N", 0.6667, 0.8333, 0.0688], ["N", 0.5, 0.0, 0.0688], ["N", 0.6667, 0.3333, 0.0688], ["N", 0.8333, 0.6667, 0.0688], ["N", 0.8333, 0.1667, 0.0688], ["Ga", 0.0, 0.5, 0.1104], ["Ga", 0.1667, 0.8333, 0.1104], ["Ga", 0.0, 0.0, 0.1104], ["Ga", 0.1667, 0.3333, 0.1104], ["Ga", 0.3333, 0.6667, 0.1104], ["Ga", 0.3333, 0.1667, 0.1104], ["Ga", 0.5, 0.5, 0.1104], ["Ga", 0.6667, 0.8333, 0.1104], ["Ga", 0.5, 0.0, 0.1104], ["Ga", 0.6667, 0.3333, 0.1104], ["Ga", 0.8333, 0.6667, 0.1104], ["Ga", 0.8333, 0.1667, 0.1104], ["N", 0.1667, 0.6667, 0.124], ["N", 0.3333, 1.0, 0.124], ["N", 0.1667, 0.1667, 0.124], ["N", 0.3333, 0.5, 0.124], ["N", 0.5, 0.8333, 0.124], ["N", 0.5, 0.3333, 0.124], ["N", 0.6667, 0.6667, 0.124], ["N", 0.8333, 1.0, 0.124], ["N", 0.6667, 0.1667, 0.124], ["N", 0.8333, 0.5, 0.124], ["N", 0.0, 0.8333, 0.124], ["N", 1.0, 0.3333, 0.124], ["Ga", 0.1667, 0.6667, 0.1656], ["Ga", 0.3333, 1.0, 0.1656], ["Ga", 0.1667, 0.1667, 0.1656], ["Ga", 0.3333, 0.5, 0.1656], ["Ga", 0.5, 0.8333, 0.1656], ["Ga", 0.5, 0.3333, 0.1656], ["Ga", 0.6667, 0.6667, 0.1656], ["Ga", 0.8333, 1.0, 0.1656], ["Ga", 0.6667, 0.1667, 0.1656], ["Ga", 0.8333, 0.5, 0.1656], ["Ga", 0.0, 0.8333, 0.1656], ["Ga", 1.0, 0.3333, 0.1656], ["N", 0.0, 0.5, 0.1792], ["N", 0.1667, 0.8333, 0.1792], ["N", 0.0, 0.0, 0.1792], ["N", 0.1667, 0.3333, 0.1792], ["N", 0.3333, 0.6667, 0.1792], ["N", 0.3333, 0.1667, 0.1792], ["N", 0.5, 0.5, 0.1792], ["N", 0.6667, 0.8333, 0.1792], ["N", 0.5, 0.0, 0.1792], ["N", 0.6667, 0.3333, 0.1792], ["N", 0.8333, 0.6667, 0.1792], ["N", 0.8333, 0.1667, 0.1792], ["Ga", 0.0, 0.5, 0.2208], ["Ga", 0.1667, 0.8333, 0.2208], ["Ga", 0.0, 0.0, 0.2208], ["Ga", 0.1667, 0.3333, 0.2208], ["Ga", 0.3333, 0.6667, 0.2208], ["Ga", 0.3333, 0.1667, 0.2208], ["Ga", 0.5, 0.5, 0.2208], ["Ga", 0.6667, 0.8333, 0.2208], ["Ga", 0.5, 0.0, 0.2208], ["Ga", 0.6667, 0.3333, 0.2208], ["Ga", 0.8333, 0.6667, 0.2208], ["Ga", 0.8333, 0.1667, 0.2208], ["N", 0.1667, 0.6667, 0.2344], ["N", 0.3333, 1.0, 0.2344], ["N", 0.1667, 0.1667, 0.2344], ["N", 0.3333, 0.5, 0.2344], ["N", 0.5, 0.8333, 0.2344], ["N", 0.5, 0.3333, 0.2344], ["N", 0.6667, 0.6667, 0.2344], ["N", 0.8333, 1.0, 0.2344], ["N", 0.6667, 0.1667, 0.2344], ["N", 0.8333, 0.5, 0.2344], ["N", 0.0, 0.8333, 0.2344], ["N", 1.0, 0.3333, 0.2344], ["H", 0.3333, 1.0, 0.2561], ["H", 0.1667, 0.1667, 0.2561], ["H", 0.3333, 0.5, 0.2561], ["H", 0.5, 0.8333, 0.2561], ["H", 0.6667, 0.6667, 0.2561], ["H", 0.6667, 0.1667, 0.2561], ["H", 0.8333, 0.5, 0.2561], ["H", 0.0, 0.8333, 0.2561], ["H", 1.0, 0.3333, 0.2561], ["O", 0.3609, 0.0056, 0.677], ["Ti", 0.3819, 0.2998, 0.8827], ["O", 0.0294, 0.0028, 0.964], ["Ti", 0.8436, 0.5141, 0.7216], ["O", 0.3162, 0.1774, 0.9597], ["O", 0.4294, 0.638, 0.8608], ["O", 0.2559, 0.948, 0.9163], ["O", 0.6421, 0.8306, 0.6367], ["O", 0.15, 0.3088, 0.9598], ["O", 0.8028, 0.3302, 0.7262], ["Ti", 0.779, 0.75, 0.7544], ["O", 0.0389, 0.0477, 0.9126], ["O", 0.9863, 0.4716, 0.9616], ["O", 0.5071, 0.4956, 0.8972], ["O", 0.8238, 0.6574, 0.96], ["O", 0.2131, 0.7112, 0.6827], ["Ti", 0.3415, 0.8431, 0.6581], ["O", 0.5182, 0.527, 0.6353], ["O", 0.0499, 0.0003, 0.6344], ["O", 0.7098, 0.5011, 0.798], ["O", 0.2676, 0.9095, 0.7312], ["Ti", 0.6675, 0.8426, 0.8148], ["Ti", 0.1369, 0.6386, 0.886], ["O", 0.6562, 0.585, 0.8453], ["Ti", 0.1639, 0.1655, 0.9433], ["O", 0.4807, 0.8046, 0.8151], ["Ti", 0.2413, 0.9498, 0.8786], ["Nd", 0.3265, 0.1129, 0.822], ["Ti", 0.6965, 0.3094, 0.8699], ["Nd", 0.6561, 0.4799, 0.9316], ["O", 0.907, 0.3653, 0.7941], ["O", 0.5875, 0.0217, 0.7378], ["Ti", 0.5396, 0.4532, 0.8201], ["O", 0.9411, 0.1892, 0.726], ["Nd", 0.0037, 0.2066, 0.8905], ["O", 0.6615, 0.1652, 0.6773], ["Nd", 0.8075, 0.1688, 0.7649], ["O", 0.0307, 0.645, 0.7304], ["O", 0.8041, 0.521, 0.6856], ["O", 0.3772, 0.9675, 0.8552], ["O", 0.0467, 0.9659, 0.8212], ["O", 0.3886, 0.3469, 0.8454], ["Ti", 0.5041, 0.6522, 0.6616], ["Ti", 0.8546, 0.2371, 0.6977], ["O", 0.6957, 0.833, 0.7345], ["O", 0.6698, 0.2968, 0.959], ["O", 0.0866, 0.7774, 0.8682], ["O", 0.4436, 0.5437, 0.806], ["Nd", 0.4497, 0.138, 0.7503], ["O", 0.6403, 0.3411, 0.6363], ["O", 0.2448, 0.1101, 0.8696], ["O", 0.7528, 0.7632, 0.794], ["O", 0.7443, 0.5781, 0.7409], ["O", 0.6319, 0.637, 0.6809], ["Ti", 0.3404, 0.3322, 0.6917], ["Nd", 0.9921, 0.8241, 0.9299], ["O", 0.2028, 0.544, 0.7956], ["Ti", 0.0388, 0.5128, 0.8169], ["O", 0.7863, 0.6944, 0.8986], ["O", 0.5429, 0.0045, 0.9176], ["O", 0.5885, 0.293, 0.8337], ["Nd", 0.9005, 0.7158, 0.8328], ["Ti", 0.1872, 0.0163, 0.6559], ["O", 0.3398, 0.9878, 0.7853], ["O", 0.2087, 0.859, 0.6351], ["O", 0.3982, 0.7285, 0.7434], ["Ti", 0.9876, 0.0905, 0.8141], ["O", 0.0719, 0.1998, 0.7837], ["Ti", 0.7341, 0.359, 0.8066], ["O", 0.5056, 0.8305, 0.6821], ["Nd", 0.2404, 0.7653, 0.7706], ["Nd", 0.3583, 0.5532, 0.9245], ["O", 0.8033, 0.1265, 0.6323], ["Ti", 0.5413, 0.8524, 0.7236], ["Ti", 0.9444, 0.431, 0.9255], ["O", 0.3493, 0.7116, 0.9586], ["O", 0.1801, 0.827, 0.9621], ["Ti", 0.3541, 0.6235, 0.8279], ["O", 0.4962, 0.312, 0.6828], ["O", 0.8478, 0.2306, 0.9235], ["O", 0.1902, 0.1602, 0.6826], ["O", 0.0205, 0.6273, 0.9143], ["O", 0.2492, 0.302, 0.908], ["O", 0.8007, 0.0414, 0.6849], ["O", 0.4093, 0.2923, 0.7884], ["Ti", 0.6775, 0.0025, 0.6551], ["O", 0.5091, 1.0, 0.6356], ["O", 0.7356, 0.06, 0.968], ["Ti", 0.1515, 0.4879, 0.6558], ["O", 0.9503, 0.8702, 0.7451], ["O", 0.6399, 0.2225, 0.78], ["O", 0.7902, 0.0216, 0.8038], ["O", 0.0253, 0.2029, 0.8431], ["O", 0.7097, 0.8482, 0.8515], ["O", 0.7147, 0.1626, 0.868], ["Ti", 0.6675, 0.1321, 0.9427], ["Ti", 0.632, 0.6746, 0.8816], ["O", 0.3492, 0.152, 0.6354], ["O", 0.1692, 0.5803, 0.848], ["O", 0.3367, 0.3186, 0.729], ["O", 0.3406, 0.4986, 0.68], ["O", 0.4929, 0.5137, 0.9581], ["O", 0.3051, 0.7464, 0.9016], ["O", 0.0969, 0.4542, 0.9023], ["O", 0.0696, 0.8823, 0.6859], ["O", 0.5244, 0.2672, 0.8905], ["O", 0.5728, 0.76, 0.9058], ["Nd", 0.9662, 0.008, 0.7069], ["O", 0.8633, 0.4559, 0.8412], ["Ti", 0.3419, 0.8715, 0.9417], ["Ti", 0.519, 0.1815, 0.6612], ["Ti", 0.1423, 0.7937, 0.7066], ["O", 0.7904, 0.4125, 0.9017], ["O", 0.4697, 0.01, 0.9649], ["O", 0.8082, 0.6404, 0.6344], ["Ti", 0.6828, 0.5215, 0.6574], ["Nd", 0.2806, 0.388, 0.7715], ["O", 0.1696, 0.3656, 0.6347], ["Nd", 0.5386, 0.9116, 0.8751], ["O", 0.0416, 0.5213, 0.634], ["O", 0.0437, 0.6674, 0.8038], ["O", 0.0074, 0.3702, 0.6818], ["O", 0.3375, 0.6759, 0.6373]]}, "definitions": "The barrier for holes is the channel's valence edge less the insulator's, and that for electrons is the insulator's conduction edge less the channel's. By our own rule, the glass's valence edge passes over one filled level for every 20 anions, which in oxides usually puts it 0.2 to 0.7 eV under the highest, and with nitrogen can put it further. Its conduction edge passes over up to as many empty levels that are spread over fewer than ten atoms.", "run_times": ["r²SCAN and HSE06 on the channel's crystal in our DFT code (4 atoms): 11 s on 16 vCPUs (Intel Xeon).", "melt, quench and vibrations of the glass with PET-MAD, 6 runs (97 atoms): 1,453 to 2,332 s each on 4 vCPUs (AMD EPYC).", "r²SCAN relaxation of the glass in our DFT code, 6 runs (97 atoms): 340 to 1,098 s each on 16 vCPUs (Intel Xeon).", "levels of the glass in our DFT code, once with HSE06 and twice with dielectric-dependent PBE0, 6 runs (97 atoms): 421 to 901 s each on 16 vCPUs (Intel Xeon).", "melt and quench of the insulator on the channel with PET-MAD, 10 runs (291 atoms): 588 to 1,974 s each on 16 vCPUs (AMD EPYC, Intel Xeon).", "r²SCAN relaxation of the stack in our DFT code, 10 runs (381 atoms): 608 to 1,703 s each on 16 vCPUs (Intel Xeon)."]}